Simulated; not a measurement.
{"formula": "Y6CoAu2", "space_group": "P2_1/c", "property": "magnetic ground state among collinear orders", "method": {"name": "r²SCAN", "program": "dft", "known_error": "On metals of V to Ni other than oxides and halides in our tests, it told rightly whether a magnet has a net moment or is an antiferromagnet in 82 of 96, made strong magnets' net moments 14% too large on average, and gave moments to 13 of 22 that have no magnetic order. Its competing phases and elements may have used any of our builds. Put on one zero, their energies agreed within 0.13 meV per atom in nine of ten, but about one magnetic run in fifty ended in another state."}, "notes": ["The values leave out spin–orbit coupling.", "r²SCAN puts the magnetic metals Cr, Fe and Co too low in energy beside many of their compounds, so one that has been made can seem unstable, most of all where that element is among its competing phases."], "values": {"magnetic_order": "none", "kind_of_order_is_decided_in_this_method": true, "net_moment_μB_per_formula_unit": 0.0}, "structure": {"cell": {"a": 6.704, "b": 7.311, "c": 11.781, "beta": 122.71}, "sites": [["Y", "4e", 0.1193, 0.1896, 0.4405], ["Y", "4e", 0.2667, 0.6794, 0.4369], ["Y", "4e", 0.3809, 0.0256, 0.2488], ["Co", "2a", 0, 0, 0], ["Au", "4e", 0.1973, 0.1081, 0.745]], "relaxed_in": "r²SCAN", "starting_structure": "a calculated one from the Alexandria database"}, "ground_state": {"method": "r²SCAN", "program": "dft", "energy_above_hull_meV_per_atom": 78}, "notes_on_the_results": {"notes": ["No lower state came from starting with parallel or opposed spins."]}}